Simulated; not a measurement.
{"formula": "LiMgF3", "space_group": "R3c", "property": "band gap", "method": {"name": "HSE06, without phonons or spin–orbit coupling, but for the values that name the coupling", "program": "dft"}, "structure": {"cell": {"a": 5.003, "c": 13.645}, "sites": [["Li", "6a", 0, 0, 0], ["Mg", "6a", 0, 0, 0.2069], ["F", "18b", 0.0304, 0.3532, 0.2792]], "relaxed_in": "r²SCAN", "starting_structure": "a calculated one, made by putting other elements into a structure from the Materials Project or the Crystallography Open Database and relaxing it with the learned potential PET-OMat"}, "values": {"band_gap_eV": 10.13, "gap_type": "direct", "valence_top_at": "Γ", "conduction_bottom_at": "Γ", "least_direct_gap_eV": 10.13, "band_gap_with_spin_orbit_eV": 10.12}, "ground_state": {"method": "r²SCAN", "program": "dft", "energy_above_hull_meV_per_atom": 13, "band_gap_eV": 8.75, "magnetic_order": "none"}, "notes_on_the_results": {"notes": ["The gap with spin–orbit coupling is HSE06's, less the 0.01 eV that the coupling takes from the gap in r²SCAN on this structure."], "on_the_method": {"known_error": "In our tests on 19 halides to which it gave over 6 eV, HSE06 was 2 eV narrower than the measured gap on average."}}, "run_times": {"this_property": ["HSE06 single point (10 atoms, 4×4×4 k-mesh): 19 s on 16 vCPUs (Intel Xeon).", "r²SCAN+SOC single point with band energies (10 atoms, 108 k-points, with a search for the band edges over many further k-points): 10 s on 16 vCPUs (Intel Xeon).", "Together these used 7.7 vCPU-minutes.", "Of these, the runs added for a study of the band edges with spin–orbit coupling (methods run: r²SCAN+SOC) used 2.7 vCPU-minutes.", "A calculation may also rest on runs that weren't added for it."]}}